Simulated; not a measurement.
{"material": "amorphous Al₅₈Hf₄₂ oxide", "family": "amorphous high-κ oxides", "design": {"base": "Al", "second": "Hf", "second_percent": 42, "third": null, "third_percent": 0, "fourth": null, "fourth_percent": 0, "nitrogen": 0}, "nominal_atomic_percent": {"Al": 21.4, "Hf": 15.5, "O": 63.1}, "method": "One cell of this glass, which learned potentials quenched from the melt and DFT then relaxed. One cell's values scatter about the glass's. Springs kept the hot anions from pairing. So fast a quench leaves more disorder than a real glass has, and the composition may really crystallise or unmix. VASP then calculated the cells in r²SCAN+rVV10 at one k-point, without spin. A cell counts as relaxed if no force is over 0.15 eV/Å. A learned potential proposes how the ions follow a strain or a field, and directions in which it slides are pinned. That can leave one cell's modulus a fifth too high. The moduli are Voigt's averages, an upper bound. Neighbours are counted within 1.32 times the cation's usual distance to its three nearest anions, and their means are over the cations. The mean bond length averages each kind of bond's median. The formation energy is from the elements' crystals and molecules, whose runs had their own cutoff and k-meshes, with no correction. The electrons' responses are plain r²SCAN's. The spectrum is of independent electrons on a finer mesh, with the empty bands raised by HSE06's shift. Tauc's line is fitted where α is 30,000 to 200,000 per cm, and no gap is given where it ends well below the cells' lowest transitions. The index is at 633 nm, from ε∞ in a finite field, with that spectrum's dispersion.", "check_against_measurements": {"summary": "Against measurements on dense films and bulk glasses of oxides and oxynitrides, this method's mean error, and its root-mean-square error in a change, were: density 1% low and 5% (45 cases); Young's modulus 18% low and 21% (29 cases); index 1% high and 3% (34 cases); dielectric constant κ 3% low and 37% (76 cases); Tauc gap 13% low and 23% (31 cases, and 1 with no value). Over amorphous materials of all sorts, they were 1% high and 2% for 50 bond lengths, and 1% high and 13% for 53 coordination numbers. No formation energy or thermal conductivity was compared.", "properties": {"density": {"bar": "met", "least_change_taken_as_resolved": "12%"}, "Young's modulus": {"bar": "missed, with an error in a change of 21% (23% among films), against a bar of 11% and 64% for predicting no change", "least_change_taken_as_resolved": "26%"}, "refractive index": {"bar": "missed, with an error in a change of 4.1% among films, against a bar of 3.5% and 19% for predicting no change", "least_change_taken_as_resolved": "7%"}, "dielectric constant κ": {"bar": "missed, with an error in a change of 37% (45% among films), against a bar of 15% and 90% for predicting no change", "least_change_taken_as_resolved": "57%"}, "Tauc gap": {"bar": "missed, with an error in a change of 23%, against a bar of 9% and 39% for predicting no change", "least_change_taken_as_resolved": "26%"}, "mean bond length": {"bar": "missed, with an error in a change of 2.7% among films, against a bar of 2% and 22% for predicting no change", "least_change_taken_as_resolved": "4%"}, "mean coordination number": {"bar": "missed, with an error in a change of 13% (15% among films), against a bar of 10% and 69% for predicting no change", "least_change_taken_as_resolved": "17%"}}}, "atoms_in_the_cell": {"Al": 22, "Hf": 16, "O": 65}, "density_g_per_cm3": 6.333, "youngs_modulus_gpa": 155.745, "mean_coordination": 5.342, "mean_bond_length_angstrom": 1.954, "formation_energy_ev_per_atom": -3.448, "static_dielectric_constant": 12.985, "refractive_index": 1.88, "tauc_gap_ev": 5.682, "bulk_modulus_gpa": 125.875, "shear_modulus_gpa": 60.19, "electronic_dielectric_constant": 3.454, "hse06_gap_between_levels_at_gamma_ev": 5.483, "failures": [], "structure_from_the_learned_potential": {"cubic_cell_side_angstrom": 10.569, "positions_angstrom": {"Al": [[1.026, 0.876, 7.023], [0.673, 0.867, 2.649], [5.519, 5.148, 3.713], [4.027, 5.224, 6.773], [2.718, 9.902, 9.267], [5.105, 0.633, 0.129], [0.507, 8.227, 3.047], [8.239, 1.291, 6.66], [10.386, 9.335, 9.845], [4.373, 8.136, 7.0], [8.688, 4.57, 6.34], [7.655, 8.358, 7.585], [9.31, 1.812, 9.572], [10.152, 6.694, 7.997], [8.2, 0.939, 1.247], [10.494, 6.416, 0.455], [6.574, 5.953, 8.166], [2.633, 9.261, 1.282], [1.902, 6.599, 5.399], [7.028, 0.068, 8.996], [5.956, 3.618, 5.993], [5.732, 2.459, 8.209]], "Hf": [[1.926, 3.307, 4.685], [8.452, 2.313, 3.849], [2.645, 5.947, 2.027], [6.068, 10.458, 5.415], [1.188, 3.286, 0.446], [4.251, 3.775, 0.13], [7.734, 7.657, 0.27], [10.354, 9.038, 6.097], [7.433, 4.26, 0.75], [1.179, 4.045, 7.966], [5.144, 2.321, 3.018], [8.147, 7.669, 4.042], [9.976, 5.026, 3.295], [4.527, 7.174, 9.947], [2.901, 10.056, 4.414], [5.4, 8.033, 2.547]], "O": [[4.519, 1.946, 1.112], [5.334, 0.88, 8.939], [1.906, 1.306, 3.927], [3.427, 6.911, 6.248], [3.692, 10.221, 0.155], [6.695, 6.403, 3.294], [0.077, 2.853, 9.224], [1.514, 10.138, 5.931], [0.384, 4.877, 1.39], [3.58, 5.624, 0.182], [4.242, 6.336, 3.155], [4.678, 5.785, 8.335], [6.835, 0.309, 0.262], [1.501, 9.23, 10.352], [9.722, 8.025, 0.213], [6.314, 8.858, 4.266], [7.01, 1.598, 2.495], [8.412, 3.997, 2.552], [3.695, 8.539, 8.605], [2.751, 3.879, 1.626], [5.239, 5.194, 5.474], [9.468, 0.997, 2.577], [5.634, 4.242, 1.844], [1.162, 7.238, 1.63], [0.529, 7.127, 6.427], [3.8, 3.49, 4.025], [7.988, 1.563, 8.47], [9.495, 0.247, 10.364], [4.596, 3.469, 7.225], [1.308, 2.541, 6.543], [8.507, 2.578, 0.373], [4.667, 0.872, 4.318], [8.314, 6.704, 8.171], [9.867, 0.441, 6.89], [6.377, 1.926, 6.586], [1.339, 9.776, 2.487], [5.759, 8.256, 0.541], [2.283, 4.8, 6.362], [9.887, 9.049, 4.133], [1.894, 0.549, 8.439], [8.761, 2.872, 5.863], [0.007, 3.144, 3.885], [8.823, 5.593, 4.905], [7.885, 0.683, 4.945], [1.867, 8.031, 4.269], [10.091, 4.904, 7.306], [1.162, 1.569, 1.164], [2.576, 3.509, 9.497], [3.926, 9.459, 2.773], [7.07, 10.122, 7.211], [6.447, 6.1, 10.029], [0.556, 5.934, 9.357], [6.463, 3.416, 4.262], [7.108, 4.537, 7.166], [6.026, 3.412, 9.754], [8.439, 8.254, 6.005], [9.733, 6.963, 2.921], [6.038, 7.6, 7.413], [4.246, 9.554, 5.968], [1.51, 5.359, 3.971], [10.194, 8.598, 8.212], [3.504, 7.714, 1.13], [7.598, 8.971, 9.277], [7.586, 8.426, 2.13], [8.702, 5.778, 0.511]]}}, "structure_relaxed_by_dft": {"cubic_cell_side_angstrom": 10.558, "positions_angstrom": {"Al": [[1.043, 0.883, 7.007], [0.678, 0.873, 2.636], [5.504, 5.135, 3.701], [4.031, 5.222, 6.758], [2.724, 9.898, 9.253], [5.101, 0.606, 0.145], [0.507, 8.222, 3.041], [8.231, 1.289, 6.658], [10.36, 9.323, 9.834], [4.368, 8.131, 6.999], [8.682, 4.573, 6.341], [7.653, 8.344, 7.584], [9.304, 1.81, 9.56], [10.146, 6.678, 7.989], [8.201, 0.926, 1.251], [10.477, 6.423, 0.464], [6.567, 5.943, 8.165], [2.613, 9.233, 1.274], [1.906, 6.594, 5.392], [7.027, 0.062, 8.994], [5.953, 3.61, 5.987], [5.69, 2.434, 8.2]], "Hf": [[1.927, 3.313, 4.665], [8.448, 2.311, 3.854], [2.634, 5.945, 2.03], [6.065, 10.448, 5.421], [1.158, 3.31, 0.433], [4.233, 3.752, 0.132], [7.719, 7.646, 0.282], [10.345, 9.032, 6.095], [7.422, 4.247, 0.765], [1.199, 4.038, 7.947], [5.14, 2.316, 3.014], [8.135, 7.667, 4.041], [9.959, 5.032, 3.296], [4.519, 7.157, 9.94], [2.912, 10.06, 4.404], [5.396, 8.02, 2.551]], "O": [[4.51, 1.926, 1.118], [5.321, 0.854, 8.938], [1.916, 1.32, 3.903], [3.436, 6.908, 6.228], [3.679, 10.199, 0.164], [6.691, 6.387, 3.253], [0.076, 2.848, 9.189], [1.509, 10.136, 5.904], [0.39, 4.9, 1.405], [3.6, 5.607, 0.209], [4.232, 6.327, 3.158], [4.667, 5.777, 8.328], [6.834, 0.307, 0.266], [1.488, 9.23, 10.321], [9.704, 8.027, 0.231], [6.308, 8.836, 4.274], [7.004, 1.595, 2.488], [8.397, 3.997, 2.556], [3.679, 8.521, 8.599], [2.73, 3.865, 1.62], [5.252, 5.191, 5.468], [9.462, 0.989, 2.58], [5.621, 4.224, 1.853], [1.168, 7.257, 1.616], [0.536, 7.124, 6.423], [3.81, 3.512, 4.015], [7.978, 1.557, 8.465], [9.481, 0.244, 10.35], [4.577, 3.458, 7.211], [1.316, 2.543, 6.514], [8.512, 2.576, 0.378], [4.662, 0.87, 4.319], [8.305, 6.69, 8.159], [9.869, 0.451, 6.893], [6.362, 1.914, 6.581], [1.338, 9.774, 2.482], [5.75, 8.252, 0.537], [2.287, 4.806, 6.342], [9.879, 9.034, 4.132], [1.966, 0.582, 8.398], [8.749, 2.872, 5.866], [10.556, 3.144, 3.886], [8.806, 5.598, 4.905], [7.883, 0.676, 4.945], [1.874, 8.011, 4.249], [10.094, 4.901, 7.296], [1.131, 1.588, 1.144], [2.568, 3.525, 9.483], [3.92, 9.451, 2.764], [7.07, 10.108, 7.21], [6.434, 6.091, 10.028], [0.558, 5.933, 9.36], [6.464, 3.396, 4.262], [7.102, 4.528, 7.165], [6.011, 3.389, 9.741], [8.429, 8.253, 6.001], [9.72, 6.963, 2.896], [6.03, 7.595, 7.419], [4.243, 9.543, 5.964], [1.498, 5.356, 3.975], [10.168, 8.588, 8.203], [3.503, 7.697, 1.138], [7.594, 8.955, 9.275], [7.57, 8.441, 2.137], [8.694, 5.765, 0.514]]}}, "run_times": ["melt and quench on the learned potential PET-MAD-S 1.6 (with VASP's single points, to correct its pressure), 6 runs (100 to 103 atoms): 4,979 to 7,519 s each on 4 vCPUs (AMD EPYC, Intel Xeon).", "r²SCAN+rVV10 relaxation in VASP, 6 runs (100 to 103 atoms): 258 to 501 s each on 16 vCPUs (AMD EPYC, Intel Xeon).", "r²SCAN response to a field in VASP, 4 runs (103 atoms): 669 to 1,270 s each on 16 vCPUs (AMD EPYC, Intel Xeon).", "r²SCAN+rVV10 force constants in VASP, 4 runs (103 atoms): 448 to 1,754 s each on 16 vCPUs (AMD EPYC, Intel Xeon).", "r²SCAN+rVV10 elastic constants in VASP, 6 runs (100 to 103 atoms): 654 to 1,549 s each on 16 vCPUs (AMD EPYC, Intel Xeon).", "HSE06 levels in VASP, 4 runs (103 atoms): 117 to 196 s each on 16 vCPUs (AMD EPYC, Intel Xeon).", "r²SCAN optical spectrum in VASP, 4 runs (103 atoms): 422 to 688 s each on 16 vCPUs (AMD EPYC, Intel Xeon)."]}